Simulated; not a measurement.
{"formula": "CuGaO2", "space_group": "R-3m", "property": "the optical frequencies, with the atoms that move in each", "method": {"name": "lattice dynamics at Γ, starting from the crystal as relaxed in rev-vdW-DF2", "program": "VASP 6.6.1", "run_in": "rev-vdW-DF2", "as_run": ["VASP calculated the vibrations at Γ from displacements in rev-vdW-DF2, for the relaxed crystal."], "in_general": "The harmonic frequencies at the zone centre of the primitive cell are calculated in the ground state's own method and magnetic order, for a metal or an insulator. They leave out the longitudinal shift, anharmonicity and the rest of the zone, so they can't show that a crystal is stable. Against 15 or more crystals' measurements, r²SCAN's and HSE06's highest frequency was typically 2 or 3% off, more if soft. Our DFT code gives the force constants, or VASP the forces on displaced atoms, from which our own scripts take them. The scripts impose the crystal's symmetry and the acoustic sum rule, and find the modes."}, "notes": ["VASP calculated the vibrations at Γ from displacements in rev-vdW-DF2, for the relaxed crystal."], "values": {"lowest_optical_vibration_at_Γ_in_cm⁻¹": 128, "highest_vibration_at_Γ_without_the_longitudinal_shift_in_cm⁻¹": 690}, "structure": {"cell": {"a": 2.998, "c": 17.266}, "sites": [["Cu", "3a", 0, 0, 0], ["Ga", "3b", 0, 0, 0.5], ["O", "6c", 0, 0, 0.1078]], "relaxed_in": "rev-vdW-DF2", "starting_structure": "a calculated one from the Materials Project"}, "notes_on_the_results": {"notes": ["Optical vibrations at Γ in cm⁻¹, each with the element that has the largest share of its kinetic energy: 128 (×2, 60% Cu), 337 (52% Ga), 353 (×2, 100% O), 370 (×2, 76% O), 602 (79% O), 690 (100% O). In a polar crystal these are the transverse frequencies.", "Each element's frequency in cm⁻¹, if one of its atoms moved in every primitive cell, all in step, with the other atoms held, as a root mean square over sites and directions: Cu 209, Ga 225 and O 452. That leaves out the forces between an atom and its own copies, the nearest 3.0 Å away, so an atom that moved alone could be far faster. The root mean square of all the frequencies at Γ, with the three acoustic ones as zero, is 354 cm⁻¹."]}, "run_times": {"this_calculation": ["VASP, rev-vdW-DF2 forces in one displaced cell for Γ phonons, 4 runs (4 atoms, 432 k-points): 38 to 67 s each on 16 vCPUs, summing to 3.9 min."]}}